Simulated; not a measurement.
{"formula": "Ag2O(SeO4)", "space_group": "Pnnm", "property": "magnetic ground state among collinear orders", "method": {"name": "r²SCAN", "program": "dft", "known_error": "On insulators without a U in our tests, it told rightly whether a magnet has a net moment or is an antiferromagnet in 124 of 135, missed measured ordered moments by 0.4 μB on average, and gave an order to 9 of 22 that really have none. Its competing phases and elements may have used any of our builds. Put on one zero, their energies agreed within 0.13 meV per atom in nine of ten, but about one magnetic run in fifty ended in another state."}, "notes": ["The moments are spins alone, and a site's is that within a sphere whose radius is about 0.4 of its atom's shortest bond.", "A label such as Ag2 counts that element's sites, in the structure's order."], "caution": "Some of these results are doubtful; see the notes after them.", "values": {"magnetic_order": "antiferromagnetic", "kind_of_order_is_decided_in_this_method": true, "net_moment_μB_per_formula_unit": 0.0, "site_moments_μB": {"Ag2": [0.19, -0.19], "O1": [0.2, -0.2]}, "list_of_orders": [{"order": "the ground state's order (spins opposed in all of the Ag2–Ag2 pairs at 3.64 Å and none at 5.88 Å)", "energy_meV_per_magnetic_atom": -8.7}, {"order": "spins opposed in all of the Ag2–Ag2 pairs at 3.64 Å and all at 5.88 Å", "energy_meV_per_magnetic_atom": -7.7}, {"order": "spins opposed in none of the Ag2–Ag2 pairs at 3.64 Å and half at 5.88 Å", "energy_meV_per_magnetic_atom": -6.9}, {"order": "no moments", "energy_meV_per_magnetic_atom": 0}]}, "structure": {"cell": {"a": 8.929, "b": 9.168, "c": 6.635}, "sites": [["Ag", "4e", 0, 0, 0.2466], ["Ag", "4g", 0.3398, 0.122, 0], ["Se", "4g", 0.2782, 0.7435, 0], ["O", "4g", 0.1179, 0.0632, 0], ["O", "4g", 0.3666, 0.5783, 0], ["O", "4g", 0.4105, 0.8704, 0], ["O", "8h", 0.1772, 0.7533, 0.2047]], "relaxed_in": "r²SCAN", "starting_structure": "a calculated one from the Alexandria database"}, "ground_state": {"method": "r²SCAN", "program": "dft", "energy_above_hull_meV_per_atom": 95}, "notes_on_the_results": {"notes": ["By their coarse meshes of k-points, the list's energies can be several meV off.", "Spins are opposed in all of the Ag2–Ag2 pairs at 3.63 Å. The spins form alternating (010) layers, 2.3 Å apart.", "This is the lowest state found from five collinear starts. The list's distances and energies, per magnetic atom, are from rougher runs with fewer k-points, on the structure relaxed from parallel spins. With the two compared states relaxed and with the full k-points, this state lies 9.6 meV per magnetic atom below the state without moments. The atoms that count as magnetic here are half of the Ag.", "In r²SCAN, a gap as narrow as this crystal's is often half the real one, or less."]}}